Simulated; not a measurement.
{"formula": "Ba3CaU2S9", "space_group": "P-3m1", "property": "orbital make-up of the electronic states", "method": {"name": "r²SCAN+rVV10, with Löwdin's projections of the states", "program": "our DFT code", "known_error": "In our tests on 61 crystals, our DFT code and VASP agreed within 0.05 eV on a centre and 1 point on a share nine times in ten, but another choice of orbitals often changes a share by 10 to 60% of itself, and typically moves a centre by 0.1 eV, or by 0.3 for an early metal's d and 0.7 for a metal's p."}, "notes": ["Our DFT code projects the states on free atoms' orbitals, made orthogonal by Löwdin's method, and our own script averages over energy, so counts and shares are approximate.", "A shell's centre is the mean energy of the middle 80% of its filled states, over all its element's atoms, and its marks are the means around their 10% and 90% points. Its count includes its share of the bonds, so a formally empty shell has one too.", "Energies are from the valence-band top, and states are counted down to −12 eV, or −17 for Ba 5p, U 6d and S 3p. A shell may have gaps between its marks, so its centre is a mean and needn't be a level. Weight in a distant band can pull a mark far out, and the centre too.", "In reality the 5f states of U are much changed by spin–orbit coupling and by correlation, which are left out, so their figures are only a rough guide.", "The shares of the highest filled and the lowest empty state are means over any states that are degenerate with them. Those within 0.3 eV can differ, since a flatter band nearby can outweigh that state.", "The rest of the states lies in shells that aren't named, such as most elements' outer s, or in no orbital, as between the atoms. Most metals' empty p shells aren't projected on, so their neighbours' counts and shares take in part of that weight.", "The empty d shells of Ba and Ca are projected on for the shares, and not for the counts.", "The d shells of Ba, Ca and U are wide enough to take in part of the neighbours' states, so their weight in the filled states can be too high.", "These states are calculated without spin–orbit coupling, which would split Ba 5p.", "The remaining notes are on the crystal's structure and ground state.", "A partly filled 5f shell has several states in r²SCAN, and a calculation can end in one that is up to 0.1 eV per atom above the lowest, with another gap and another ranking of the magnetic orders.", "The ground state's moments on uranium are the spins alone, without the orbital moments that spin–orbit coupling brings. The real moments on uranium, and their order, may be quite different, or they may vanish.", "r²SCAN puts the filled 5f levels of uranium too high and the empty ones too low, so the real gap may be much wider than r²SCAN's.", "With spin–orbit coupling a gap in r²SCAN+rVV10 is usually too narrow, so it needn't be nearer the real one than the gap without.", "r²SCAN+rVV10 can choose the wrong magnetic order, or give one to a crystal that really has none."], "values": {"filled_shells": {"Ba 5p": {"electrons_per_atom": 6.0, "centre_eV": -13.27, "lower_mark_eV": -13.4, "upper_mark_eV": -13.0}, "U 6d": {"electrons_per_atom": 2.9, "centre_eV": null, "lower_mark_eV": null, "upper_mark_eV": -2.2}, "U 5f": {"electrons_per_atom": 2.9, "centre_eV": -1.06, "lower_mark_eV": -2.4, "upper_mark_eV": 0.0}, "S 3p": {"electrons_per_atom": 4.8, "centre_eV": -2.11, "lower_mark_eV": -3.5, "upper_mark_eV": -0.8}}, "shares_within_0.3_eV_of_the_valence_band_top_percent": {"U 5f": 89, "S 3p": 10, "Ba 5d": 1}, "shares_within_0.3_eV_of_the_conduction_band_bottom_percent": {"U 5f": 77, "S 3p": 12, "U 6d": 4, "Ba 5d": 2, "Ca 3d": 1, "the rest": 4}, "shares_of_the_highest_filled_state_percent": {"U 5f": 99}, "shares_of_the_lowest_empty_state_percent": {"U 5f": 79, "S 3p": 7, "U 6d": 5, "Ba 5d": 2, "the rest": 6}}, "structure": {"cell": {"a": 7.33, "c": 9.02}, "sites": [["Ba", "1a", 0, 0, 0], ["Ba", "2d", "1/3", "2/3", 0.3526], ["Ca", "1b", 0, 0, 0.5], ["U", "2d", "1/3", "2/3", 0.8305], ["S", "3e", 0.5, 0, 0], ["S", "6i", 0.1696, 0.8304, 0.6725]], "relaxed_in": "r²SCAN+rVV10", "starting_structure": "a calculated one from the Alexandria database"}, "ground_state": {"method": "r²SCAN+rVV10", "program": "our DFT code", "energy_above_hull_meV_per_atom": 40, "magnetic_order": "antiferromagnetic"}, "notes_on_the_results": {"notes": ["Part of U 6d lies far down, among the s bands, which pull its lower mark down to −12.2 eV, and can pull its centre too, which comes out at −4.87 eV, so neither is given as a value.", "The highest energy at which Ba 5p holds most of the states is −13.17 eV, and the next band begins 0.45 eV above that."]}, "run_times": {"this_property": ["Our DFT code, r²SCAN+rVV10 single point with density of states, 2 runs (15 atoms, 48 k-points, 486-point k-mesh for the density of states, spin-polarised): 1.8 to 2.8 min each on 16 vCPUs (Intel Xeon).", "Of these, the runs added for the analysis of the shells (methods run: r²SCAN+rVV10) used 45 vCPU-minutes.", "Of these, the runs added for the analysis of the band edges (methods run: r²SCAN+rVV10) used 29 vCPU-minutes.", "A calculation may also rest on runs that weren't added for it."]}}